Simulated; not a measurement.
{"formula": "Fe2Ga9", "space_group": "P2_1/c", "property": "band gap", "method": {"name": "HSE06, without phonons or spin–orbit coupling", "program": "dft", "known_error": "In our tests HSE06 closed several narrow gaps, of up to 0.3 eV, and an optical one of 0.75 eV. A zero can also be false where the real crystal has a lower symmetry."}, "notes": ["The remaining notes are on the crystal's structure and ground state.", "r²SCAN puts the magnetic metals Cr, Fe and Co too low in energy beside many of their compounds, so one that has been made can seem unstable, most of all where that element is among its competing phases.", "r²SCAN can give a metal moments that are too large, or that the real one lacks, and can choose the wrong order."], "structure": {"cell": {"a": 6.383, "b": 6.205, "c": 8.751, "beta": 92.36}, "sites": [["Fe", "4e", 0.2545, 0.1275, 0.8328], ["Ga", "2a", 0, 0, 0], ["Ga", "4e", 0.0783, 0.6853, 0.2143], ["Ga", "4e", 0.2513, 0.1359, 0.5543], ["Ga", "4e", 0.3789, 0.6838, 0.502], ["Ga", "4e", 0.4076, 0.0147, 0.2737]], "relaxed_in": "r²SCAN", "starting_structure": "a guess, made by putting other elements into a known structure and scaling its cell"}, "values": {"band_gap_eV": 0.0}, "ground_state": {"method": "r²SCAN", "program": "dft", "energy_above_hull_meV_per_atom": 72, "band_gap_eV": 0.0, "magnetic_order": "antiferromagnetic"}, "run_times": {"this_property": ["HSE06 single point with band energies (44 atoms, 8 k-points, bands at 13 k-points, spin-polarised): 3.1 min on 32 vCPUs (AMD EPYC).", "HSE06 single point (44 atoms, 8 k-points, spin-polarised): 2.0 min on 16 vCPUs (AMD EPYC).", "Together these used 2.2 vCPU-hours."]}}